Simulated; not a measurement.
{"formula": "Tl2BiFeO6", "space_group": "C2/c", "property": "band gap", "method": {"name": "HSE06, without phonons or spin–orbit coupling, but for the values that name the coupling", "program": "dft", "known_error": "In our tests on 44 magnetic insulators of 3d metals, HSE06 missed the measured gap, mostly an edge of absorption, by 0.7 eV on average, and was usually too wide."}, "notes": ["Whether the gap is direct is judged in the zone of the magnetic cell, which is twice as large as the crystal's primitive cell and folds its bands.", "That is with the moments along c, and is only an estimate, since a magnet's band edges may be other states in the two methods.", "The remaining notes are on the crystal's structure and ground state.", "r²SCAN+U can choose the wrong magnetic order, or give one to a crystal that really has none."], "values": {"band_gap_eV": 2.36, "gap_type": "indirect, but nearly direct", "least_direct_gap_eV": 2.39, "band_gap_with_spin_orbit_eV": 2.34, "sizes_of_the_largest_moments_within_atomic_spheres_μB": {"Fe": 4.03}}, "structure": {"cell": {"a": 10.368, "b": 10.114, "c": 5.769, "beta": 94.24}, "sites": [["Tl", "8f", 0.1851, 0.1048, 0.3047], ["Bi", "4e", 0, 0.3975, 0.25], ["Fe", "4e", 0, 0.7808, 0.25], ["O", "8f", 0.0966, 0.2462, 0.0689], ["O", "8f", 0.1124, 0.3651, 0.6073], ["O", "8f", 0.1267, 0.0851, 0.6559]], "relaxed_in": "r²SCAN+U (U = 2.5 eV on Fe)", "starting_structure": "a calculated one from the Alexandria database"}, "ground_state": {"method": "r²SCAN+U", "program": "dft", "energy_above_hull_meV_per_atom": 126, "band_gap_eV": 1.59, "band_gap_with_spin_orbit_eV": 1.57, "magnetic_order": "antiferromagnetic"}, "notes_on_the_results": {"notes": ["The gap with spin–orbit coupling is HSE06's, less the 0.02 eV that the coupling takes from the gap in r²SCAN+U on this structure."]}, "run_times": {"this_property": ["HSE06 single point with band energies (40 atoms, 18 k-points, bands at 13 k-points, spin-polarised): 1.7 min on 32 vCPUs (Intel Xeon)."]}}